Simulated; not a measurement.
{"material": "amorphous TiO₂", "defect": "Tl in place of Ti", "method": "These results are calculated by density functional theory, in the hybrid HSE06 unless a key names another functional. The film is modelled by 6 periodic cells, with no surface, which were chosen from 8 for a low energy and a wide gap. First the learned potential PET-MAD-S 1.6 quenched them from the melt at about 50 K/ps, with springs to keep hot anions from pairing. r²SCAN then aged each by keeping whichever of over 100 local disturbances lowered it, and r²SCAN+rVV10 relaxed it to zero stress. Plain r²SCAN then relaxed its atoms once more. Each site is a random Ti atom of a cell. The film only relaxes about the defect, and isn't melted or annealed with it, so an impurity that was there during growth may be bonded otherwise. Our plane-wave PAW DFT code relaxed each charge at fixed volume and spin, first in r²SCAN (500 eV) from distorted starts and from the neighbouring charges' structures, and then in HSE06 (450 eV) from the best of those, at Γ. Spin–orbit coupling and zero-point motion are left out. Charged cells have Kumagai and Oba's correction, and vertical levels that of Gake et al., both in our own code, with the film's dielectric constants from perturbation theory in r²SCAN, at Γ in one to three of its cells.", "known_error": "In our tests, mostly on vacancies, H and main-group guests in oxides and nitrides, a site's thermodynamic level in HSE06 moved by 0.05 eV in VASP at the same structures (root mean square), by 0.2 in a cell four times as large, and by 0.2 with 60% more starts, which moved a mean of six sites by 0.1. Most hardly moved, and a few by 1 eV or more. Those starts moved HSE06's vertical levels by 0.4 eV, and formation energies in both HSE06 and r²SCAN by 0.2, apart from two sites in Si₃N₄. Where we compared them, HSE06's gaps of such cells lay from about 1.5 eV under measured ones (SiO₂ and AlN) to about 1 over (Nb₂O₅), so whether a level near an edge is in a real film's gap isn't settled.", "check_against_measurements": "In HSE06, eleven vertical levels in amorphous oxides were 0.9 eV from measured absorption, photoemission and detrapping energies (root mean square), which misses our bar of 0.6, though an absorption also has the attraction that these leave out. The error in a change was 1.2 eV, against 2.1 for predicting none. HSE06's thermodynamic levels in two silicate glasses failed against redox potentials in melts: under 80% of pairs were in order, and changes were worse than predicting none. A melt compensates each charge and these cells don't, and the errors follow the defect's charge, by about 1 eV for each unit.", "definitions": "A level is the Fermi level at which two relaxed charges are equal in energy, whatever barrier lies between them. A vertical level keeps the atoms of its first charge, and has no attraction between electron and hole. Each method's edges are its own highest filled and lowest empty levels of the same cell with nothing added. They can be tail states, and they and the film's own traps can lie on the miscoordinated atoms that a fast quench leaves. U is the level at which a charge gains an electron less that at which it loses one. It is given only at sites where every carrier is on or beside the defect, and the spin on the Tl changes in both steps with no bond between anions made or broken, so its mean needn't be the difference of the mean levels. A carrier counts as spread if under about half of it lies in a sphere of 15 atoms' volume. So small a cell can't hold a shallow, hydrogen-like state. A state with no unpaired electron is spin-restricted. Each method has its own state of each charge, which is the lowest that it found, except that one with a spread carrier has to be 0.7 eV lower to count, and one with a carrier trapped elsewhere 0.5 eV. Charges that weren't tried can be lower, as the film itself can trap further carriers. A bond is any contact within 0.45 Å of the covalent radii's sum that no third atom bridges at over 80°. Formation energies have the Fermi level at the method's own valence edge, and exchange atoms with hcp Tl and ω-Ti. They leave out what the glass itself gained, where undoing the defect shows a gain. If the Tl held all the change, its formal valence would be the charge plus 4. An atom's spin or share is that in its Voronoi cell.", "charges_tried": ["0", "−1", "−2", "−3"], "site": "4 of 6", "place_angstrom": [5.2, 2.29, 5.07], "bonds_of_the_Ti_that_was_there_in_r2scan": "O at 1.84, O at 1.87, O at 1.90, O at 1.99, O at 2.05, O at 2.43 Å", "the_host_cells_atoms_by_number_of_bonds_in_r2scan": {"O": {"2": 16, "3": 46, "4": 10}, "Ti": {"4": 2, "5": 7, "6": 22, "7": 5}}, "structure_before_relaxing_made_from_the_r2scan_host": {"lattice_angstrom": [[10.589, 0.21, 0.247], [0.209, 10.843, 0.093], [0.248, 0.098, 10.787]], "positions_angstrom": {"O1": [4.36, 4.48, 0.69], "O2": [4.4, 3.55, 3.91], "O3": [6.6, 5.68, 9.8], "O4": [8.26, 1.69, 6.59], "O5": [0.23, 1.23, 9.55], "O6": [7.53, 3.65, 0.26], "O7": [5.27, 7.75, 9.95], "O8": [6.3, 8.4, 4.4], "O9": [2.71, 1.0, 9.96], "O10": [9.65, 1.86, 1.42], "O11": [5.15, 6.38, 3.42], "O12": [9.17, 4.1, 5.79], "O13": [9.73, 1.47, 4.36], "O14": [2.16, 7.64, 7.29], "O15": [6.7, 1.44, 4.33], "O16": [5.92, 8.26, 1.43], "O17": [1.65, 4.91, 0.65], "O18": [1.21, 3.0, 5.16], "O19": [9.97, 8.36, 7.82], "O20": [5.02, 11.01, 8.32], "O21": [1.53, 2.36, 2.55], "O22": [9.52, 4.67, 0.93], "O23": [6.15, 6.33, 6.13], "O24": [5.36, 10.74, 5.59], "O25": [3.48, 8.51, 4.7], "O26": [8.58, 3.46, 3.26], "O27": [1.55, 10.95, 1.4], "O28": [8.72, 2.81, 9.04], "O29": [8.7, 8.13, 2.75], "O30": [2.65, 4.91, 3.05], "O31": [4.94, 8.17, 7.07], "O32": [1.84, 6.01, 9.26], "O33": [10.25, 10.26, 3.14], "O34": [4.23, 5.68, 8.46], "O35": [10.91, 2.48, 7.53], "O36": [5.1, 2.55, 6.89], "O37": [10.17, 9.68, 0.49], "O38": [9.34, 7.13, 9.93], "O39": [0.26, 6.91, 0.8], "O40": [6.67, 3.71, 5.25], "O41": [6.74, 1.2, 0.63], "O42": [2.88, 9.31, 10.65], "O43": [2.73, 1.71, 7.47], "O44": [11.11, 8.79, 5.41], "O45": [5.82, 2.89, 9.52], "O46": [7.45, 5.16, 7.65], "O47": [3.3, 1.69, 4.91], "O48": [8.9, 10.67, 8.82], "O49": [8.42, 9.99, 5.31], "O50": [7.3, 6.3, 1.31], "O51": [4.2, 1.84, 1.37], "O52": [4.95, 10.31, 0.23], "O53": [2.67, 10.22, 6.71], "O54": [0.58, 3.67, 9.79], "O55": [10.02, 5.3, 8.28], "O56": [1.89, 4.13, 7.5], "O57": [6.98, 10.3, 2.7], "O58": [10.8, 6.26, 3.55], "O59": [3.26, 3.32, 9.47], "O60": [7.68, 5.84, 3.73], "O61": [0.97, 5.72, 5.89], "O62": [1.43, 8.18, 2.59], "O63": [10.82, 11.07, 6.74], "O64": [1.62, 10.93, 4.31], "O65": [6.15, 3.85, 2.23], "O66": [8.93, 6.74, 6.02], "O67": [0.88, 9.55, 8.85], "O68": [3.35, 6.85, 1.35], "O69": [7.35, 7.69, 8.48], "O70": [3.64, 5.91, 5.79], "O71": [7.95, 9.17, 10.67], "O72": [3.68, 9.83, 2.31], "Ti73": [6.67, 10.25, 0.93], "Ti74": [4.72, 7.19, 5.14], "Ti75": [4.5, 4.93, 2.55], "Ti76": [3.33, 4.97, 10.17], "Ti77": [9.33, 1.34, 7.91], "Ti78": [10.54, 7.0, 5.12], "Ti79": [0.19, 1.1, 2.45], "Ti80": [3.29, 0.39, 0.86], "Ti81": [7.06, 7.41, 10.6], "Ti82": [7.59, 5.26, 5.56], "Ti83": [10.26, 8.7, 2.05], "Ti84": [9.67, 3.01, 10.75], "Ti85": [5.87, 6.61, 8.03], "Ti86": [2.47, 3.14, 3.86], "Ti87": [4.48, 9.92, 6.96], "Ti88": [1.69, 1.22, 5.97], "Ti89": [2.62, 5.83, 7.33], "Ti90": [1.63, 6.22, 1.99], "Ti91": [8.24, 2.57, 4.84], "Ti92": [4.11, 8.37, 0.59], "Ti93": [1.15, 9.03, 7.07], "Ti94": [7.24, 4.03, 9.18], "Ti95": [2.43, 9.41, 3.56], "Ti96": [5.74, 2.72, 0.76], "Ti97": [8.95, 6.79, 8.0], "Ti98": [1.48, 10.5, 10.35], "Ti99": [6.82, 10.24, 4.49], "Ti100": [10.8, 4.31, 6.84], "Ti101": [9.6, 9.2, 9.55], "Ti102": [10.9, 5.87, 10.48], "Ti103": [1.59, 2.42, 8.87], "Ti104": [4.44, 1.93, 8.4], "Ti105": [7.01, 7.44, 2.92], "Ti106": [10.11, 10.49, 5.02], "Ti107": [7.96, 4.62, 2.05], "Tl108": [5.2, 2.29, 5.07]}}, "gap_in_hse06_ev": 4.23, "gap_in_r2scan_ev": 2.96, "levels": [{"charges": "0/−1", "above_valence_edge_in_hse06_ev": 1.01, "below_conduction_edge_in_hse06_ev": 3.22, "above_valence_edge_in_r2scan_ev": 0.42, "notes_on_hse06": ["Here the spin changes on the atoms beside the Tl, and hardly on the Tl itself."]}, {"charges": "−1/−2", "above_valence_edge_in_hse06_ev": 3.53, "below_conduction_edge_in_hse06_ev": 0.71, "above_valence_edge_in_r2scan_ev": 2.49}, {"charges": "−2/−3", "above_valence_edge_in_hse06_ev": 2.71, "below_conduction_edge_in_hse06_ev": 1.53, "above_valence_edge_in_r2scan_ev": 1.96}, {"charges": "−1/−3", "above_valence_edge_in_hse06_ev": 3.12, "below_conduction_edge_in_hse06_ev": 1.12, "above_valence_edge_in_r2scan_ev": 2.22}], "vertical_levels": [{"from_charge": "0", "to_charge": "−1", "above_valence_edge_in_hse06_ev": 2.54, "below_conduction_edge_in_hse06_ev": 1.7}, {"from_charge": "−2", "to_charge": "−1", "above_valence_edge_in_hse06_ev": 2.05, "below_conduction_edge_in_hse06_ev": 2.19}, {"from_charge": "−2", "to_charge": "−3", "above_valence_edge_in_hse06_ev": 3.69, "below_conduction_edge_in_hse06_ev": 0.54}, {"from_charge": "−3", "to_charge": "−2", "above_valence_edge_in_hse06_ev": 1.75, "below_conduction_edge_in_hse06_ev": 2.48}], "u_by_charge_in_hse06_ev": {"−2": -0.82}, "states_in_hse06": [{"charge": "0", "unpaired_electrons": 1, "carriers": "on or beside the defect", "lowest_of_the_charges_tried_at_fermi_levels": "below 1.01 eV", "formation_energy_in_r2scan_ev": 9.16, "bonds_of_the_added_Tl": "O at 2.11, O at 2.12, O at 2.13, O at 2.30, O at 2.35, O at 2.36 Å", "atoms_with_most_spin": [{"atom": "O47", "spin": 0.53, "from_the_added_atom_angstrom": 2.3, "bonds": "Ti at 1.93, Ti at 2.10, Tl at 2.35 Å"}, {"atom": "O64", "spin": 0.39, "from_the_added_atom_angstrom": 4.3, "bonds": "Ti at 1.91, Ti at 2.19, Ti at 2.38, Ti at 2.47 Å"}], "other_minima": [{"uncorrected_energy_over_this_in_hse06_ev": 0.06, "unpaired_electrons": 1}, {"uncorrected_energy_over_this_in_hse06_ev": 0.26, "unpaired_electrons": 1}], "unpaired_electrons_tried_in_either_method": [1], "starts": {"HSE06": 3, "r²SCAN": 9}, "largest_force_ev_per_angstrom": 0.019, "relaxed_positions_of_atoms_that_moved_over_0.15_angstrom": {"O2": [4.15, 3.43, 3.81], "O15": [7.0, 1.3, 4.33], "O21": [1.31, 2.48, 2.53], "O36": [5.08, 2.76, 7.1], "O40": [6.83, 3.74, 5.2], "O47": [2.97, 1.5, 4.71], "O58": [10.79, 6.45, 3.56], "O68": [3.25, 6.84, 1.06], "Ti86": [2.26, 3.24, 3.79], "Tl108": [5.21, 2.11, 5.1]}}, {"charge": "−1", "unpaired_electrons": 0, "lowest_of_the_charges_tried_at_fermi_levels": "above 1.01 eV and below 3.12 eV", "formation_energy_in_r2scan_ev": 9.58, "correction_included_in_hse06_ev": -0.04, "bonds_of_the_added_Tl": "O at 2.12, O at 2.13, O at 2.17, O at 2.17, O at 2.28, O at 2.44 Å", "unpaired_electrons_tried_in_either_method": [0], "starts": {"HSE06": 2, "r²SCAN": 8}, "largest_force_ev_per_angstrom": 0.011, "relaxed_positions_of_atoms_that_moved_over_0.15_angstrom": {"O2": [4.21, 3.51, 3.7], "O15": [6.99, 1.32, 4.33], "O24": [5.41, 10.59, 5.55], "O36": [5.14, 2.75, 7.14], "O40": [6.82, 3.75, 5.2], "O47": [3.1, 1.67, 4.83], "Ti86": [2.32, 3.22, 3.82]}}, {"charge": "−2", "unpaired_electrons": 1, "carriers": "on or beside the defect", "formation_energy_in_r2scan_ev": 12.07, "correction_included_in_hse06_ev": -0.03, "bonds_of_the_added_Tl": "O at 2.26, O at 2.27, O at 2.34, O at 2.35, O at 2.56, O at 2.56 Å", "atoms_with_most_spin": [{"atom": "Tl108", "spin": 0.42}], "unpaired_electrons_tried_in_either_method": [1], "starts": {"HSE06": 1, "r²SCAN": 13}, "largest_force_ev_per_angstrom": 0.027, "relaxed_positions_of_atoms_that_moved_over_0.15_angstrom": {"O1": [4.24, 4.57, 0.82], "O2": [4.22, 3.52, 3.86], "O3": [6.49, 5.48, 9.74], "O6": [7.49, 3.5, 0.35], "O8": [6.38, 8.25, 4.49], "O15": [7.02, 1.27, 4.33], "O20": [5.12, 11.2, 8.23], "O24": [5.43, 10.52, 5.61], "O36": [5.66, 3.2, 7.78], "O40": [6.87, 3.73, 5.23], "O41": [6.94, 1.0, 0.94], "O42": [2.95, 9.42, 10.48], "O43": [2.87, 1.89, 7.46], "O45": [5.74, 2.57, 10.01], "O47": [3.04, 1.59, 4.83], "O49": [8.55, 9.88, 5.3], "O51": [4.25, 1.68, 1.54], "O57": [6.82, 10.05, 2.78], "O64": [1.59, 10.75, 4.15], "O68": [3.13, 6.92, 1.07], "O72": [3.67, 9.69, 2.15], "Ti73": [6.65, 10.09, 0.98], "Ti76": [3.31, 5.11, 10.31], "Ti94": [6.98, 3.85, 9.09], "Ti96": [5.92, 2.45, 1.03], "Ti104": [4.53, 2.08, 8.64], "Tl108": [5.2, 2.23, 5.46]}}, {"charge": "−3", "unpaired_electrons": 0, "carriers": "on or beside the defect", "lowest_of_the_charges_tried_at_fermi_levels": "above 3.12 eV", "formation_energy_in_r2scan_ev": 14.03, "correction_included_in_hse06_ev": 0.06, "bonds_of_the_added_Tl": "O at 2.38, O at 2.41, O at 2.51 Å", "unpaired_electrons_tried_in_either_method": [0, 2], "starts": {"HSE06": 2, "r²SCAN": 17}, "largest_force_ev_per_angstrom": 0.037, "relaxed_positions_of_atoms_that_moved_over_0.15_angstrom": {"O1": [4.24, 4.54, 0.82], "O2": [4.19, 3.46, 3.78], "O3": [6.5, 5.55, 9.77], "O6": [7.48, 3.48, 0.36], "O8": [6.39, 8.2, 4.53], "O12": [9.3, 4.21, 5.81], "O13": [9.89, 1.48, 4.35], "O15": [7.1, 1.23, 4.26], "O16": [5.85, 8.15, 1.35], "O18": [1.23, 3.2, 5.23], "O20": [5.12, 11.24, 8.23], "O23": [6.1, 6.21, 6.21], "O24": [5.46, 10.44, 5.61], "O33": [10.08, 10.26, 3.04], "O34": [4.15, 5.82, 8.56], "O36": [5.7, 3.44, 7.92], "O40": [6.93, 3.75, 5.2], "O41": [6.92, 0.99, 1.04], "O42": [2.95, 9.43, 10.44], "O43": [2.85, 1.9, 7.46], "O45": [5.76, 2.5, 10.02], "O46": [7.61, 5.25, 7.71], "O47": [2.89, 1.54, 4.76], "O49": [8.56, 9.85, 5.32], "O51": [4.22, 1.66, 1.52], "O55": [10.12, 5.4, 8.37], "O57": [6.79, 9.93, 2.8], "O64": [1.55, 10.68, 4.03], "O68": [3.11, 6.88, 0.99], "O72": [3.67, 9.66, 2.11], "Ti73": [6.63, 10.08, 1.0], "Ti75": [4.45, 4.83, 2.65], "Ti76": [3.3, 5.13, 10.33], "Ti94": [7.01, 3.9, 9.14], "Ti95": [2.49, 9.29, 3.44], "Ti96": [5.9, 2.44, 1.05], "Ti99": [6.96, 10.25, 4.56], "Ti104": [4.57, 2.16, 8.59], "Tl108": [5.14, 2.25, 5.63]}}]}